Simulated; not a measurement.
{"material": "amorphous Si₆₅B₃₅ oxide", "nominal_atomic_percent": {"B": 12.39, "O": 64.6, "Si": 23.01}, "how_its_cells_were_made": "The learned potential PET-MAD-S 1.6 cooled 6 melts of about 98 atoms (starting temperature 4400 to 4500 K) at 120 K/ps, with its pressure corrected to DFT's, to 45% of their starting temperature, and then to 300 K in a few ps. VASP, in r²SCAN+rVV10 without spin, then relaxed each glass's atoms and volume at 0 K. Springs kept the hot anions from pairing. So fast a quench leaves more disorder than a real glass has, and the composition may really crystallise or unmix.", "cell": "Number 5 of 6. One cell's values scatter about the glass's.", "atoms_in_the_cell": {"B": 12, "O": 64, "Si": 23}, "structure": {"method": "A learned potential's quench, last relaxed in r²SCAN+rVV10 by our DFT code.", "cubic_cell_side_angstrom": 11.208, "positions_angstrom": {"B": [[2.34, 2.21, 5.1], [6.48, 7.14, 7.38], [10.7, 8.39, 9.51], [9.24, 2.57, 9.22], [10.58, 6.24, 3.54], [5.07, 0.31, 2.28], [8.27, 3.98, 7.28], [6.73, 11.06, 7.75], [1.82, 7.11, 3.42], [11.09, 2.52, 5.39], [5.07, 10.04, 6.08], [7.05, 0.79, 0.99]], "O": [[10.19, 3.51, 5.58], [6.88, 1.2, 7.66], [0.73, 6.32, 3.56], [10.86, 1.83, 0.61], [10.09, 10.69, 11.01], [5.81, 1.82, 5.33], [10.67, 1.21, 5.44], [5.4, 7.42, 3.7], [1.78, 8.47, 3.58], [7.83, 8.33, 3.87], [4.3, 7.85, 1.29], [6.42, 0.56, 2.19], [1.2, 0.46, 10.19], [6.82, 4.73, 9.45], [5.89, 9.65, 5.05], [4.38, 10.89, 1.29], [8.65, 3.12, 10.34], [0.32, 5.56, 6.67], [7.49, 5.08, 2.72], [3.01, 7.8, 10.16], [7.18, 7.76, 8.38], [5.01, 5.45, 1.96], [9.24, 9.22, 1.86], [3.89, 0.32, 9.99], [5.54, 6.21, 7.75], [7.05, 3.67, 6.77], [1.16, 2.89, 5.08], [0.75, 8.44, 9.01], [6.4, 0.44, 11.02], [4.19, 4.53, 9.31], [2.44, 0.96, 5.61], [5.14, 9.3, 10.5], [8.99, 3.08, 8.0], [3.44, 2.86, 4.6], [8.86, 5.18, 6.95], [2.31, 11.03, 7.93], [9.66, 8.62, 8.65], [8.05, 9.03, 10.65], [5.33, 6.65, 10.39], [10.46, 8.58, 4.18], [1.28, 5.82, 9.2], [8.38, 5.51, 0.28], [5.59, 10.48, 7.26], [10.12, 1.53, 9.32], [5.61, 3.19, 3.12], [1.16, 9.81, 5.8], [4.4, 0.82, 3.35], [2.46, 7.02, 7.54], [10.5, 8.19, 10.87], [7.69, 10.35, 8.39], [4.69, 2.71, 7.48], [2.53, 4.27, 7.3], [9.02, 10.69, 4.1], [6.55, 3.7, 0.69], [8.29, 1.33, 1.03], [2.61, 2.31, 8.98], [9.47, 3.73, 1.76], [2.99, 6.49, 3.14], [6.67, 7.4, 6.06], [3.72, 9.93, 5.94], [9.86, 5.92, 4.65], [0.37, 10.8, 3.54], [9.99, 1.67, 3.04], [9.9, 6.29, 2.34]], "Si": [[2.5, 0.72, 9.27], [2.38, 10.74, 6.35], [10.16, 5.07, 5.98], [9.45, 9.28, 0.26], [6.43, 8.18, 4.67], [1.92, 7.35, 9.08], [4.96, 10.84, 10.98], [7.6, 4.26, 10.77], [0.68, 9.39, 4.3], [8.1, 8.92, 9.01], [10.3, 0.48, 4.04], [9.6, 2.14, 1.56], [1.63, 5.58, 7.59], [9.11, 9.19, 3.48], [6.11, 2.35, 6.82], [4.83, 2.19, 4.1], [4.45, 7.9, 10.9], [6.15, 4.35, 2.15], [4.44, 6.84, 2.55], [5.44, 5.55, 9.22], [3.52, 3.45, 8.29], [8.83, 5.2, 1.82], [10.88, 0.81, 10.56]]}}, "density": {"method": "The volume that VASP's r²SCAN+rVV10 gave after the learned potential's quench.", "known_error": "It was 4% from the measured density (root mean square) in 45 oxide glasses and dense films.", "g_per_cm3": 2.12}, "thermal_conductivity": {"method": "Calculated by the harmonic theory of Allen and Feldman, in r²SCAN+rVV10 without spin, by our plane-wave PAW DFT code. That relaxed the cell's atoms again at its volume, to 0.003 eV/Å, and found its force constants by perturbation theory, at 500 eV and Γ. They were interpolated to 4×4×4 wavevectors, with the long-ranged forces of the Born charges. A mode's diffusivity sums its couplings to the others by the heat flux, and we gave that sum's delta function a Gaussian's standard deviation of 1.7 meV, which is four spacings of the lower half of the modes. The modes have Bose–Einstein statistics, and the structure is frozen at every temperature. Anharmonicity, the long free paths of sound waves, any electrons' heat and a film's interfaces are left out.", "known_error": "It usually reads low, and it failed its check on films. For about 55 bulk oxide glasses at room temperature, it gave a median 0.8 of the measured value, and 0.65 to 1.1 for eight in ten. About a quarter of those were measured as diffusivities, which we multiplied by our own heat capacities. For 19 oxide and nitride films the median was 0.8 too, but that range was 0.5 to 1.6, and it predicted the changes between one laboratory's films no better than assuming none. In–Zn and In–Ga–Zn oxides read 0.45 to 0.75, and no oxide of Hf or Zr could be checked. Other temperatures are nearly unchecked, and the cold values can be much lower still, as Si₃N₄'s was at 100 K.", "at_300_k_w_per_m_k": 0.821, "along_x_y_and_z_at_300_k_w_per_m_k": [0.948, 0.692, 0.823], "by_temperature_w_per_m_k": {"100 K": 0.42, "150 K": 0.571, "200 K": 0.679, "250 K": 0.759, "300 K": 0.821, "400 K": 0.91, "500 K": 0.97, "600 K": 1.01}}, "dielectric_response": {"method": "Perturbation theory in r²SCAN+rVV10 by our DFT code, on a shifted 2×2×2 mesh, with the ions' part from the harmonic modes at Γ. One soft mode can dominate that part in a cell.", "known_error": "These weren't themselves checked against measurements. In 356 oxide cells both constants were a median 2% above those of a method in VASP, whose static constant erred by about 25% against measured oxides. That one was 1.6 to 1.8 times too high for five of nine films with much La or Zr, and only 0.4 to 0.6 of the four highest measured constants, those of Nb₂O₅, SrTa₂O₆, LaLuO₃ and a bismuth borate.", "electronic_dielectric_constant": 2.15, "static_dielectric_constant": 3.68, "mean_born_charges_e": {"B": 2.27, "O": -1.59, "Si": 3.24}}, "run_times": ["r²SCAN+rVV10 relaxation, perturbation theory with a field and Allen–Feldman sums in our DFT code (99 atoms): 324 s on 16 vCPUs (AMD EPYC)."]}